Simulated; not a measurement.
{"material": "amorphous Zr₄₂Te₅₈ oxide", "family": "optical oxide films and glasses", "design": {"base": "Te", "second": "Zr", "second_percent": 42, "third": null, "third_percent": 0, "fourth": null, "fourth_percent": 0}, "nominal_atomic_percent": {"O": 66.67, "Te": 19.33, "Zr": 14.0}, "method": "One cell of this glass, which learned potentials quenched from the melt and DFT then relaxed. One cell's values scatter about the glass's. Springs kept the hot anions from pairing. So fast a quench leaves more disorder than a real glass has, and the composition may really crystallise or unmix. VASP then calculated the cells in r²SCAN+rVV10 at one k-point, without spin. A cell counts as relaxed if no force is over 0.15 eV/Å. A learned potential proposes how the ions follow a strain or a field, and directions in which it slides are pinned. That can leave one cell's modulus a fifth too high. The moduli are Voigt's averages, an upper bound. Neighbours are counted within 1.32 times the cation's usual distance to its three nearest anions, and their means are over the cations. The mean bond length averages each kind of bond's median. The formation energy is from the elements' crystals and molecules, whose runs had their own cutoff and k-meshes, with no correction. The electrons' responses are plain r²SCAN's. The spectrum is of independent electrons on a finer mesh, with the empty bands raised by HSE06's shift. Tauc's line is fitted where α is 30,000 to 200,000 per cm, and no gap is given where it ends well below the cells' lowest transitions. The index is at 633 nm, from ε∞ in a finite field, with that spectrum's dispersion.", "check_against_measurements": {"summary": "Against measurements on dense films and bulk glasses of oxides and oxynitrides, this method's mean error, and its root-mean-square error in a change, were: density 1% low and 5% (45 cases); Young's modulus 18% low and 21% (29 cases); index 1% high and 3% (34 cases); dielectric constant κ 3% low and 37% (76 cases); Tauc gap 13% low and 23% (31 cases, and 1 with no value). Over amorphous materials of all sorts, they were 1% high and 2% for 50 bond lengths, and 1% high and 13% for 53 coordination numbers. No formation energy or thermal conductivity was compared.", "properties": {"density": {"bar": "met", "least_change_taken_as_resolved": "12%"}, "Young's modulus": {"bar": "missed, with an error in a change of 21% (23% among films), against a bar of 11% and 64% for predicting no change", "least_change_taken_as_resolved": "26%"}, "refractive index": {"bar": "missed, with an error in a change of 4.1% among films, against a bar of 3.5% and 19% for predicting no change", "least_change_taken_as_resolved": "7%"}, "dielectric constant κ": {"bar": "missed, with an error in a change of 37% (45% among films), against a bar of 15% and 90% for predicting no change", "least_change_taken_as_resolved": "57%"}, "Tauc gap": {"bar": "missed, with an error in a change of 23%, against a bar of 9% and 39% for predicting no change", "least_change_taken_as_resolved": "26%"}, "mean bond length": {"bar": "missed, with an error in a change of 2.7% among films, against a bar of 2% and 22% for predicting no change", "least_change_taken_as_resolved": "4%"}, "mean coordination number": {"bar": "missed, with an error in a change of 13% (15% among films), against a bar of 10% and 69% for predicting no change", "least_change_taken_as_resolved": "17%"}}}, "caution": "Some of these results are doubtful; see the notes after them.", "atoms_in_the_cell": {"O": 66, "Te": 19, "Zr": 14}, "density_g_per_cm3": 5.286, "youngs_modulus_gpa": 60.426, "mean_coordination": 5.303, "mean_bond_length_angstrom": 2.061, "formation_energy_ev_per_atom": -2.163, "static_dielectric_constant": 22.003, "refractive_index": 2.117, "tauc_gap_ev": 3.903, "bulk_modulus_gpa": 45.463, "shear_modulus_gpa": 23.632, "electronic_dielectric_constant": 4.266, "hse06_gap_between_levels_at_gamma_ev": 3.941, "failures": [], "structure_from_the_learned_potential": {"cubic_cell_side_angstrom": 11.452, "positions_angstrom": {"O": [[7.288, 0.503, 8.057], [2.519, 8.132, 7.059], [2.545, 10.062, 1.371], [6.1, 7.056, 5.018], [6.324, 0.371, 5.249], [8.648, 1.973, 4.67], [8.604, 11.183, 0.371], [11.12, 8.603, 10.767], [11.436, 8.644, 8.283], [8.525, 4.344, 6.493], [1.1, 5.933, 8.937], [4.944, 5.351, 10.141], [3.659, 6.163, 4.363], [7.209, 5.163, 11.162], [1.066, 10.814, 3.326], [2.539, 11.322, 5.522], [6.928, 4.243, 4.528], [10.79, 10.038, 1.384], [9.994, 4.646, 10.364], [0.045, 4.145, 5.393], [2.791, 1.29, 2.995], [5.703, 1.37, 2.882], [9.631, 6.724, 0.373], [1.607, 10.525, 7.925], [8.882, 7.886, 9.729], [5.265, 10.606, 1.225], [11.283, 1.356, 6.072], [6.531, 0.657, 10.559], [4.278, 10.343, 7.532], [3.001, 3.754, 9.829], [2.037, 3.648, 0.931], [8.581, 6.238, 4.753], [11.151, 3.517, 8.013], [0.81, 5.98, 0.057], [0.226, 7.109, 6.033], [5.075, 8.197, 2.765], [10.364, 1.305, 10.742], [2.437, 8.81, 3.875], [9.182, 2.086, 8.13], [6.386, 3.066, 0.921], [10.805, 3.908, 1.5], [4.799, 1.543, 7.269], [7.126, 8.601, 0.565], [1.996, 9.824, 10.332], [4.369, 1.493, 0.726], [5.208, 4.275, 6.492], [9.066, 8.101, 2.583], [7.488, 7.204, 7.577], [7.917, 11.404, 2.805], [4.551, 2.656, 4.712], [8.642, 2.166, 1.291], [1.595, 1.825, 8.531], [2.184, 3.878, 3.825], [7.094, 4.941, 8.55], [5.047, 6.47, 7.803], [10.101, 5.892, 8.153], [2.469, 5.129, 6.96], [9.35, 10.464, 9.216], [4.652, 9.815, 10.315], [3.739, 0.568, 9.415], [8.52, 5.149, 2.371], [6.769, 9.418, 8.825], [3.351, 7.403, 9.687], [8.061, 2.969, 10.205], [1.804, 1.215, 11.261], [2.272, 2.533, 6.047]], "Te": [[0.924, 2.588, 4.695], [7.792, 6.796, 3.066], [11.13, 1.583, 7.923], [0.888, 5.003, 1.644], [6.308, 6.606, 9.267], [0.995, 9.263, 2.164], [10.042, 0.801, 1.096], [4.228, 2.452, 2.438], [0.207, 10.111, 9.625], [6.133, 3.651, 10.551], [4.388, 7.892, 4.526], [0.886, 8.831, 6.477], [3.025, 10.865, 3.779], [1.463, 2.921, 10.515], [5.266, 8.79, 0.729], [8.109, 0.158, 4.648], [5.965, 2.35, 5.976], [8.467, 8.923, 8.173], [8.809, 4.089, 4.579]], "Zr": [[8.408, 0.816, 9.683], [3.405, 11.389, 11.298], [10.812, 6.569, 10.029], [3.206, 9.153, 8.802], [8.881, 4.199, 0.566], [9.237, 8.612, 0.488], [0.349, 5.37, 7.091], [2.909, 0.707, 7.382], [5.633, 11.208, 8.783], [6.747, 5.689, 6.342], [9.091, 4.096, 8.59], [6.72, 0.893, 1.206], [3.424, 4.384, 5.372], [3.189, 5.632, 8.884]]}}, "structure_relaxed_by_dft": {"cubic_cell_side_angstrom": 11.433, "positions_angstrom": {"O": [[7.298, 0.497, 8.035], [2.492, 8.125, 7.042], [2.558, 10.057, 1.363], [6.088, 7.055, 4.977], [6.285, 0.358, 5.235], [8.599, 1.932, 4.609], [8.671, 11.113, 0.374], [11.105, 8.625, 10.774], [0.009, 8.661, 8.292], [8.494, 4.311, 6.465], [1.088, 5.948, 8.93], [4.925, 5.317, 10.09], [3.662, 6.167, 4.373], [7.161, 5.148, 11.137], [1.111, 10.807, 3.322], [2.555, 11.356, 5.503], [6.893, 4.188, 4.504], [10.803, 10.012, 1.461], [9.911, 4.658, 10.359], [0.064, 4.186, 5.354], [2.825, 1.298, 2.949], [5.719, 1.413, 2.869], [9.645, 6.759, 0.414], [1.618, 10.519, 7.891], [8.88, 7.873, 9.724], [5.247, 10.592, 1.222], [11.225, 1.428, 6.006], [6.556, 0.626, 10.558], [4.294, 10.32, 7.514], [2.963, 3.733, 9.818], [1.998, 3.636, 0.933], [8.514, 6.195, 4.723], [11.134, 3.509, 7.994], [0.799, 5.937, 0.052], [0.201, 7.138, 6.049], [5.031, 8.2, 2.757], [10.372, 1.298, 10.72], [2.438, 8.788, 3.867], [9.182, 2.084, 8.129], [6.456, 3.055, 0.903], [10.75, 3.882, 1.464], [4.811, 1.557, 7.28], [7.113, 8.622, 0.61], [2.011, 9.798, 10.304], [4.397, 1.536, 0.708], [5.208, 4.263, 6.477], [9.009, 8.072, 2.636], [7.468, 7.184, 7.578], [7.86, 11.311, 2.812], [4.515, 2.614, 4.722], [8.654, 2.087, 1.286], [1.572, 1.816, 8.537], [2.197, 3.879, 3.815], [7.069, 4.928, 8.542], [5.036, 6.452, 7.767], [10.073, 5.887, 8.144], [2.453, 5.123, 6.956], [9.355, 10.44, 9.162], [4.664, 9.801, 10.303], [3.746, 0.565, 9.396], [8.478, 5.125, 2.355], [6.792, 9.404, 8.807], [3.396, 7.389, 9.658], [8.019, 2.954, 10.167], [1.813, 1.213, 11.244], [2.229, 2.553, 6.048]], "Te": [[0.915, 2.62, 4.669], [7.732, 6.758, 3.046], [11.097, 1.581, 7.862], [0.843, 4.975, 1.637], [6.264, 6.583, 9.25], [1.051, 9.237, 2.194], [10.091, 0.776, 1.084], [4.245, 2.476, 2.414], [0.218, 10.107, 9.642], [6.115, 3.63, 10.526], [4.37, 7.898, 4.519], [0.871, 8.854, 6.481], [3.052, 10.893, 3.778], [1.433, 2.897, 10.491], [5.256, 8.779, 0.719], [8.057, 0.13, 4.642], [5.943, 2.34, 5.954], [8.477, 8.887, 8.171], [8.766, 4.049, 4.559]], "Zr": [[8.417, 0.797, 9.663], [3.423, 11.384, 11.286], [10.771, 6.565, 10.041], [3.21, 9.129, 8.768], [8.811, 4.134, 0.581], [9.23, 8.634, 0.571], [0.335, 5.384, 7.072], [2.912, 0.736, 7.384], [5.647, 11.178, 8.763], [6.736, 5.699, 6.32], [9.059, 4.097, 8.567], [6.736, 0.863, 1.217], [3.418, 4.381, 5.373], [3.159, 5.609, 8.873]]}}, "notes_on_the_results": {"known_limit": "In the comparison with measurements, five of nine films with much La or Zr had a calculated κ of 1.6 to 1.8 times the measured one, though two of LaLuO₃ had a third too little. So a rise in κ that comes from adding either may not be real. "}, "run_times": ["melt and quench on the learned potential PET-MAD-S 1.6 (with VASP's single points, to correct its pressure), 6 runs (99 to 102 atoms): 6,787 to 9,866 s each on 4 vCPUs (AMD EPYC, Intel Xeon).", "r²SCAN+rVV10 relaxation in VASP, 6 runs (99 to 102 atoms): 490 to 2,222 s each on 16 vCPUs (AMD EPYC, Intel Xeon).", "r²SCAN response to a field in VASP, 4 runs (99 to 102 atoms): 1,245 to 2,551 s each on 16 vCPUs (AMD EPYC, Intel Xeon).", "r²SCAN+rVV10 force constants in VASP, 4 runs (99 to 102 atoms): 446 to 695 s each on 16 vCPUs (AMD EPYC, Intel Xeon).", "r²SCAN+rVV10 elastic constants in VASP, 6 runs (99 to 102 atoms): 725 to 1,595 s each on 16 vCPUs (AMD EPYC, Intel Xeon).", "HSE06 levels in VASP, 4 runs (99 to 102 atoms): 213 to 285 s each on 16 vCPUs (AMD EPYC, Intel Xeon).", "r²SCAN optical spectrum in VASP, 4 runs (99 to 102 atoms): 715 to 1,093 s each on 16 vCPUs (AMD EPYC)."]}